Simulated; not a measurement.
{"formula": "Nb4Mo5", "space_group": "P-3m1", "property": "relaxed structure and formation energy", "method": {"name": "r²SCAN", "program": "dft", "known_error": "On alloys and other crystals with few anions or none in our tests, it missed measured formation enthalpies by 0.05 eV per atom and volumes by 1.5% on average. Its competing phases and elements may have used any of our builds. Put on one zero, their energies agreed within 0.13 meV per atom in nine of ten, but about one magnetic run in fifty ended in another state."}, "notes": ["A learned potential took the relaxation's first steps, and DFT finished it. No distortion of lower symmetry was looked for, except any that an order of spins or orbitals brings, so the crystal may be unstable against one.", "The hull is built from a list of measured and predicted phases of these elements, in the same method. Most of those were relaxed by a learned potential and then loosely by DFT, which in a few left the potential's cell as it was.", "In our tests the cohesive energies of 22 transition metals missed by 0.4 eV per atom on average, and a compound carries its elements' errors in proportion.", "The states at the Fermi level are averaged over about 0.1 eV.", "A label such as Nb1 counts that element's sites, in the structure's order.", "The formation energy is relative to bcc Nb and bcc Mo."], "structure": {"cell": {"a": 4.527, "c": 8.397}, "sites": [["Nb", "2c", 0, 0, 0.3298], ["Nb", "2d", "1/3", "2/3", 0.1105], ["Mo", "1a", 0, 0, 0], ["Mo", "2d", "1/3", "2/3", 0.4517], ["Mo", "2d", "1/3", "2/3", 0.7725]], "relaxed_in": "r²SCAN", "before_relaxation": {"source": "a guess, made by putting other elements into another crystal's structure, and relaxing or resizing it with learned potentials", "space_group": "P-3m1", "cell": {"a": 4.546, "c": 8.423}, "sites": [["Nb", "2c", 0, 0, 0.3269], ["Nb", "2d", "1/3", "2/3", 0.111], ["Mo", "1a", 0, 0, 0], ["Mo", "2d", "1/3", "2/3", 0.4546], ["Mo", "2d", "1/3", "2/3", 0.7723]]}}, "values": {"formation_energy_eV_per_atom": -0.133, "energy_above_hull_meV_per_atom": 0, "cohesive_energy_eV_per_atom": 6.12, "band_gap_eV": 0.0, "states_at_fermi_level_per_eV_per_atom": 0.51, "unenhanced_sommerfeld_coefficient_mJ_per_K2_per_mol_of_atoms": 1.19, "density_g_per_cm3": 9.48, "volume_Å3_per_atom": 16.56, "magnetic_order": "none", "dimensions_of_bonding": 3, "is_polar": false, "nearest_neighbours_Å": {"Mo–Mo": 2.69, "Nb–Mo": 2.75}, "neighbours": {"Nb1": "10 Mo (7 at 2.75 to 2.81 and 3 at 3.19 Å) and 4 Nb (1 at 2.86 and 3 at 3.20 Å)", "Nb2": "8 Mo at 2.77 to 2.86 Å and 6 Nb (3 at 3.20 and 3 at 3.21 Å)", "Mo1": "8 Nb at 2.77 Å and 6 Mo at 3.24 Å", "Mo2": "7 Mo (1 at 2.69, 3 at 2.74 and 3 at 3.22 Å) and 7 Nb (3 at 2.81, 1 at 2.86 and 3 at 3.19 Å)", "Mo3": "7 Mo (1 at 2.69, 3 at 3.22 and 3 at 3.24 Å) and 7 Nb (3 at 2.75, 3 at 2.79 and 1 at 2.84 Å)"}, "lowest_mixture_of_other_formulas": [{"formula": "Nb2Mo3", "space_group": "I4/mmm", "share_of_atoms": 0.556, "formation_energy_eV_per_atom": -0.128, "structure_is_by_analogy": true}, {"formula": "NbMo", "space_group": "Pm-3m", "share_of_atoms": 0.444, "formation_energy_eV_per_atom": -0.13, "structure_is_from": "OQMD"}], "energy_above_that_mixture_meV_per_atom": -4}, "notes_on_the_results": {"notes": ["Learned potentials relaxed some other structures of this formula and put them higher, and DFT didn't calculate them, so one may still be lower. The nearest is in space group Fmmm, and is estimated to lie about 35 meV per atom higher.", "The relaxed crystal is itself among the listed phases, one built by analogy with a form of Nb₄W₃Mo₂.", "No lower state came from starting with parallel spins."]}, "run_times": {"relaxation_and_ground_state": ["The learned potential PET-MAD, first guess at the structure, which DFT may not use (9 atoms): 14 s on 4 vCPUs (AMD EPYC).", "r²SCAN single point, 5 runs (9 atoms): from 6 s (243 k-points, light settings) to 12 s (726 k-points) on 4 vCPUs (AMD EPYC), summing to 46 s.", "r²SCAN relaxation (9 atoms, 320 k-points, 6 steps): 8 s on 16 vCPUs (AMD EPYC).", "r²SCAN single point with band energies (9 atoms, 375 k-points, bands at 208 k-points): 11 s on 16 vCPUs (AMD EPYC).", "Together these used 9.1 vCPU-minutes."]}}